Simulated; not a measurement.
{"formula": "CrNi9Ge2", "space_group": "P4/mmm", "property": "electric field gradients and quadrupole couplings", "method": {"name": "r²SCAN", "program": "our DFT code", "known_error": "In our tests on 74 crystals, none a known magnet or with a U, 83 quadrupole couplings lay typically 10% from the measured ones, but small ones can be far off, and in four salts with nearly degenerate d orbitals Fe's Mössbauer splittings were mostly 1.6 to 3 times too large."}, "notes": ["The gradients are for atoms at rest. Vzz is the tensor's principal value of largest size. A coupling is the size of eQVzz/h, for the isotope's tabulated quadrupole moment Q (Stone, IAEA, INDC(NDS)-0833, 2021). A site's number counts its element's sites in the structure's order.", "The gradient at Ni1, Ni2, Ni3 and Ni4 is less sure than the known error says. In our repeats of gradients over 0.3 × 10²¹ V/m² that passed our other checks, our DFT code's and VASP's sizes differed by over a quarter at 17 of 48 sites of Ni and 12 of 44 of Ir, against 4% of all others.", "The gradients are those of the magnetic state, whose order, uneven filling of the orbitals or slight distortion can give a site a gradient or an asymmetry that the structure's symmetry forbids. Where it makes a site's atoms differ, the largest is given. An NQR line leaves out the hyperfine field of that order, which would split it.", "The remaining notes are on the crystal's structure and ground state.", "r²SCAN puts the magnetic metals Cr, Fe and Co too low in energy beside many of their compounds, so one that has been made can seem unstable, most of all where that element is among its competing phases.", "r²SCAN can give a metal moments that are too large, or that the real one lacks, and can choose the wrong order."], "caution": "Some of these results are doubtful; see the notes after them.", "structure": {"cell": {"a": 3.53, "c": 10.579}, "sites": [["Cr", "1a", 0, 0, 0], ["Ni", "1c", 0.5, 0.5, 0], ["Ni", "2e", 0, 0.5, 0.5], ["Ni", "2h", 0.5, 0.5, 0.3335], ["Ni", "4i", 0, 0.5, 0.1653], ["Ge", "2g", 0, 0, 0.333]], "relaxed_in": "r²SCAN", "starting_structure": "a calculated one from the Alexandria database"}, "values": {"sites": {"Cr": {"Vzz_1e21_V_per_m2": 1.71, "asymmetry": 0.0, "Vzz_axis": "along c", "isotope": "53Cr", "quadrupole_coupling_size_MHz": 6.21, "highest_NQR_line_MHz": 3.1}, "Ni1": {"Vzz_1e21_V_per_m2": -2.67, "asymmetry": 0.0, "isotope": "61Ni", "quadrupole_coupling_size_MHz": 10.5, "highest_NQR_line_MHz": 5.23}, "Ni2": {"Vzz_1e21_V_per_m2": -5.24, "asymmetry": 0.05, "isotope": "61Ni", "quadrupole_coupling_size_MHz": 20.5, "highest_NQR_line_MHz": 10.3}, "Ni3": {"Vzz_1e21_V_per_m2": -4.77, "asymmetry": 0.0, "isotope": "61Ni", "quadrupole_coupling_size_MHz": 18.7, "highest_NQR_line_MHz": 9.35}, "Ni4": {"Vzz_1e21_V_per_m2": -3.8, "asymmetry": 0.43, "isotope": "61Ni", "quadrupole_coupling_size_MHz": 14.9, "highest_NQR_line_MHz": 7.68}, "Ge": {"Vzz_1e21_V_per_m2": 0.34, "asymmetry": 0.0, "isotope": "73Ge", "quadrupole_coupling_size_MHz": 1.6, "highest_NQR_line_MHz": 0.266}}}, "ground_state": {"method": "r²SCAN", "program": "our DFT code", "energy_above_hull_meV_per_atom": 18, "magnetic_order": "ferromagnetic", "kind_of_order_is_decided_in_this_method": false}, "notes_on_the_results": {"notes": ["By Löwdin's projections, Cr's d orbitals hold 5.10 electrons, and dxy + dx²−y² − (dxz + dyz)/2 − dz² is +0.11, with z along the axis of Vzz. These counts move charge from anions to cations, so they compare only between sites with like neighbours, and to about 0.03 electron. A positive imbalance makes Vzz more positive, but uneven p orbitals, which aren't counted, often outweigh it.", "At Ni1, Ni2, Ni3, Ni4 and Ge, a coarser mesh of k-points may change the gradient by up to a quarter, or by 0.04 × 10²¹ V/m² where it is small.", "The remaining notes are on the crystal's structure and ground state.", "The magnetic order is undecided, since the lowest states are too close to rank with confidence."]}, "run_times": {"this_property": ["Our DFT code, r²SCAN single point with electric field gradients, 2 runs (12 atoms, spin-polarised): 73 s (726 k-points) and 2.5 min (1,352 k-points) on 16 vCPUs (AMD EPYC).", "Our DFT code, r²SCAN single point (12 atoms, 784 k-points, spin-polarised): 80 s on 16 vCPUs (AMD EPYC).", "Together these used 81 vCPU-minutes."]}}